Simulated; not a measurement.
{"formula": "ScInSe2", "space_group": "R3m", "property": "point defect", "of": {"defect": "Mg on Sc's site"}, "method": {"name": "HSE06 supercell at one k-point, with the atoms held where r²SCAN+rVV10 left them after a search in PBEsol, and corrected for its size", "program": "VASP 6.6.1, with our DFT code for the band gap and the permittivities, and pydefect 0.10.1 for the correction", "known_error": "Only two deep acceptors' levels were checked, which were 0.06 and 0.13 eV deeper than measured; those tests had no host whose gap r²SCAN closes."}, "notes": ["A shallow level's depth isn't the hybrid's own, since the model takes its mass and permittivity from the study in r²SCAN."], "caution": "Some of these results are doubtful; see the notes after them.", "values": {"host_band_gap_eV": 0.4, "stable_charges": [0, -1], "transition_levels": [{"charges": "0/-1", "above_valence_band_eV": 0.0, "below_conduction_band_eV": 0.4, "kind": "shallow acceptor"}]}, "structure": {"cell": {"a": 3.869, "c": 23.192}, "sites": [["Sc", "3a", 0, 0, 0], ["In", "3a", 0, 0, 0.168], ["Se", "3a", 0, 0, 0.3999], ["Se", "3a", 0, 0, 0.6007]], "relaxed_in": "r²SCAN+rVV10", "starting_structure": "a calculated one from the Alexandria database"}, "ground_state": {"method": "r²SCAN+rVV10", "program": "our DFT code", "energy_above_hull_meV_per_atom": 46, "magnetic_order": "none"}, "notes_on_the_results": {"notes": ["Charges from +1 to −1 were calculated, in a supercell of 48 atoms whose images lie 11.2 Å apart. There, at one mean-value k-point, away from Γ, VASP relaxed eight defect structures with PBEsol, and then, with r²SCAN+rVV10, the best at each charge that the defect held. A relaxation stops, often at its first step in the second functional, once it is predicted to gain under 4 meV more in the first or 8 meV in the second, and that gain is counted. One that runs out of steps may have up to 50 meV left. The size correction (after Kumagai and Oba) uses a static permittivity of 31 to 83 by axis. That permittivity may not be converged.", "VASP then ran HSE06 on two of the defect's structures and on the perfect cell, with the atoms held. Those are the states that were stable in r²SCAN or might become so, and the hybrid hasn't tested any other charge. The valence-band top is the perfect cell's highest level, moved by r²SCAN's step from its k-point to the true top, and the gap of 0.4 eV is HSE06's by our DFT code.", "As the Fermi level rises through the gap, the defect's charge goes from 0 to −1. (0/−1) is shallow: no deeper state of its hole was found, and a hydrogen-like model with a calculated band mass of 0.23 free-electron masses binds it by under 0.01 eV. No positive state was found to be stable in the gap.", "Counting from the valence-band top, the study from r²SCAN+rVV10's energies, in the same gap, has (0/−1) shallow, under 0.01 eV from the valence-band top by a hydrogen-like model.", "At a charge of −1, it has 6 Se at 2.74 Å, where Sc had 6 Se at 2.71 Å.", "In HSE06 some of the charge is in a band at a charge of 0, so that state is left out.", "These further numbers aren't settled. A state at a charge of 0 isn't counted, since some of the charge is in a band. If it is counted, then by HSE06's own states, at 0 and −1, (0/−1) lies 0.62 eV inside the valence band. The energy of so spread a hole depends on the cell. At its one k-point, the perfect crystal's highest filled level lies 0.78 eV below the valence-band top, and the hole gains up to 0.11 eV by exchange with itself.", "With so narrow a gap in r²SCAN the bands are far from parabolic, so the band mass is rough, and so is a shallow level's depth. Only the nearest neighbours are listed, so longer bonds may be left out.", "The remaining notes are on the crystal's structure and ground state.", "Another structure of this formula, one built by analogy with a form of TlScSe₂, in space group R-3m, lies 10 meV per atom below the crystal.", "In r²SCAN+rVV10, a gap as narrow as this crystal's is often half the real one, or less."]}, "run_times": {"this_property": ["Our DFT code, r²SCAN single point, 3 runs (4 atoms): from 7 s (100 k-points) to 36 s (2,646 k-points) on 4 vCPUs (AMD EPYC), summing to 52 s.", "Our DFT code, r²SCAN single point with band energies, 3 runs (4 atoms, 256 k-points): from 11 s (bands at 19 k-points) to 20 s (bands at 151 k-points) on 4 vCPUs (AMD EPYC), summing to 43 s.", "Our DFT code, HSE06 single point with band energies (4 atoms, 196 k-points, bands at 2 k-points): 53 s on 16 vCPUs (AMD EPYC).", "Our DFT code, r²SCAN single point with band energies (4 atoms, 256 k-points, bands at 4 k-points): 7 s on 4 vCPUs (AMD EPYC).", "Our DFT code, r²SCAN DFPT Γ-point phonons, permittivity and Born charges with their ground state (4 atoms, 256 k-points, 500-point k-mesh for the density and further k-points of its own for the field's response): 35 s on 16 vCPUs (AMD EPYC).", "Our DFT code, r²SCAN DFPT Γ-point phonons with their ground state (4 atoms, 1,323 k-points): 27 s on 16 vCPUs (AMD EPYC).", "pydefect, finite-size charge corrections, 8 runs: 2 to 3 s each on 4 vCPUs, summing to 19 s.", "Its runs, timed or not, include those on the perfect crystal, and the semilocal search for the defect's structures."]}}